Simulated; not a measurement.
{"formula": "MnPd5Al2", "space_group": "I4/mmm", "property": "magnetocrystalline anisotropy and orbital moments", "method": {"name": "r²SCAN with spin–orbit coupling, in the projected form, by second variation, summed by tetrahedra", "program": "dft", "known_error": "On 20 ferromagnetic metals in our tests, given their measured structures and orders, it had the measured easy direction for 16 and the anisotropy constant within a factor of two for 10, but another order can reverse its sign. r²SCAN has no unique form for spins that can tilt. On 60 random magnets with small cells, in the DFT code but with smearing, older PAW data and coarser k-meshes, the spin–orbit part in its multicollinear form, which we trust less, differed from the projected form's by a median of 21%, and had the other sign for 6. In the projected form, second variation came within 10% of self-consistent runs for 56 of the 58 of those that had both."}, "notes": ["The anisotropy is for 0 K, and includes the dipolar energy. We haven't tested the orbital moments against measurements.", "An element's sites are numbered as they come in the structure.", "The remaining notes are on the crystal's structure and ground state.", "r²SCAN can give a metal moments that are too large, or that the real one lacks, and can choose the wrong order."], "caution": "Some of these results are doubtful; see the notes after them.", "structure": {"cell": {"a": 4.076, "c": 13.996}, "sites": [["Mn", "2a", 0, 0, 0], ["Pd", "2b", 0, 0, 0.5], ["Pd", "8g", 0, 0.5, 0.138], ["Al", "4e", 0, 0, 0.2517]], "relaxed_in": "r²SCAN", "starting_structure": "a calculated one from the Open Quantum Materials Database"}, "values": {"anisotropy_constant_MJ_per_m3": -0.17, "anisotropy_energy_meV_per_magnetic_atom": -0.12, "easy_plane_at_right_angles_to": "c", "direction_is_clear_of_the_k_point_error": true, "orbital_moments_μB": {"spins along c": {"Mn": 0.014, "Pd1": 0.016, "Pd2": 0.004}, "spins along a": {"Mn": 0.012, "Pd1": 0.019, "Pd2": 0.002}}}, "ground_state": {"method": "r²SCAN", "program": "dft", "energy_above_hull_meV_per_atom": 37, "magnetic_order": "antiferromagnetic"}, "notes_on_the_results": {"notes": ["In the calculated order, spins are parallel out to 5.76 Å, and opposed in all of the Mn–Mn pairs at 7.57 Å and in none at 8.15 Å. The real crystal's pattern can be another.", "Spin–orbit coupling is added to the collinear state by second variation. In r²SCAN the spin moments within atomic spheres are Mn ±4.31, Pd1 ±0.18, Pd2 ±0.05 μB.", "The spins lie in the plane at right angles to c. Along c they cost 0.123 meV per magnetic atom more, so K = −0.170 MJ/m³, to within about 0.036 from the k-points and how they are summed.", "In meV per magnetic atom, the energy along a less that along c is made of −0.012 from spin–orbit coupling in second variation with smearing, +0.007 from removing the smearing and −0.119 from the dipolar fields between the atoms (without a sample's shape). Half the change in each element's spin–orbit energy is Mn +0.030, Pd −0.041, Al +0.000. That splits what two elements cause together equally between them, and would add up to the first part if second order were exact. The shares leave out what removing the smearing adds, so they are at best a rough guide to which element causes the anisotropy.", "Orbital moments are means over a site's atoms, projected on orthogonalised (Löwdin) atomic orbitals, in second variation, and positive where parallel to the atom's spin.", "The elements' parts nearly cancel, so second variation may be far off a self-consistent result.", "The dipolar part is summed over the spin density of the run without spin–orbit coupling. It leaves out each atom's field on itself, taking an atom to be all the points that lie nearest to it.", "In its projected form, r²SCAN sees the spin density only along the direction that is being tested, so a tilt of the spins away from that direction has no exchange field.", "The finest k-mesh has 1,944 points. The directions' energies are summed on it by tetrahedra, which have no smearing but converge more slowly with the k-mesh. The density, the spin and orbital moments and the elements' shares have a Gaussian smearing of 0.1 eV. The PAW data and the cutoff, of 528 eV, are the defaults of the DFT code."]}, "run_times": {"this_property": ["r²SCAN single point (16 atoms, 243 k-points, spin-polarised): 27 s on 4 vCPUs (Intel Xeon).", "NumPy and SciPy, dipolar sum over the spin density: 9 s on 4 vCPUs (Intel Xeon).", "r²SCAN single point with force-theorem magnetic anisotropy, continued from the converged state (16 atoms, 243 k-points, 1,944-point k-mesh for the non-self-consistent bands, spin-polarised): 8.0 min on 4 vCPUs (Intel Xeon).", "Together these used 34 vCPU-minutes."]}}